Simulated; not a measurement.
{"formula": "Ti3PtN", "space_group": "R-3c", "property": "Bader charges", "method": {"name": "r²SCAN, with Bader's analysis of the density", "program": "our DFT code", "known_error": "In our tests on over 100 crystals, our DFT code's and VASP's mean charges of an element differed by 0.01 e in the median, and by about 0.3 e at most, in perchlorates, where our DFT code's match a calculation with all the electrons."}, "notes": ["A Bader charge is not an oxidation state: in a salt it's usually smaller, and in an alloy it also counts how the atoms share the space.", "Our own script averages the atoms' charges, and gives any maximum of the density on a bond between two like atoms of a non-metal or metalloid to those atoms.", "Electrons between the atoms, as in an electride, count as an atom's unless the density has a maximum there.", "The values leave out spin–orbit coupling."], "values": {"mean_charges_e": {"Ti": 1.53, "Pt": -2.63, "N": -1.96}, "mean_basin_volumes_Å3": {"Ti": 9.6, "Pt": 28.3, "N": 11.1}}, "structure": {"cell": {"a": 5.798, "c": 14.036}, "sites": [["Ti", "18e", 0.4516, 0, 0.25], ["Pt", "6a", 0, 0, 0.25], ["N", "6b", 0, 0, 0]], "relaxed_in": "r²SCAN", "starting_structure": "a calculated one from the Alexandria database"}, "ground_state": {"method": "r²SCAN", "program": "our DFT code", "energy_above_hull_meV_per_atom": 0, "magnetic_order": "none"}, "run_times": {"this_property": ["Our DFT code, r²SCAN single point with Bader charges (10 atoms, 9×9×9 k-mesh): 25 s on 4 vCPUs (AMD EPYC)."]}}